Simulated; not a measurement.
{"formula": "Ca2Zn6Sn", "space_group": "P-3m1", "property": "plasma frequency and Fermi velocity", "method": {"name": "r²SCAN", "program": "The DFT code and BoltzTraP2 26.3.1", "known_error": "In our tests on 28 metals, its plasma frequencies missed the measured ones by 13% in the median and were mostly too high, most of all in the magnets Fe and FeSn, at 1.7 and 2.6 times the measured."}, "notes": ["BoltzTraP2 interpolated the bands from 976 irreducible k-points. The sums over the Fermi surface are at 300 K, without spin–orbit coupling. The plasma frequency is Drude's, unscreened. All electrons are taken to have one mean free path λ, which isn't calculated. Correlations that make electrons heavier are left out."], "structure": {"cell": {"a": 5.75, "c": 6.096}, "sites": [["Ca", "2d", "1/3", "2/3", 0.1463], ["Zn", "6i", 0.1826, 0.8174, 0.6444], ["Sn", "1a", 0, 0, 0]], "relaxed_in": "r²SCAN", "starting_structure": "a calculated one from the Alexandria database"}, "values": {"plasma_frequency_eV": 4.66, "rms_fermi_velocity_1e5_m_per_s": 7.12, "resistivity_times_mean_free_path_1e-16_ohm_m2": 17.4, "lowest_plasma_frequency_eV": 4.65, "highest_plasma_frequency_eV": 4.67, "resistivity_times_mean_free_path_along_best_axis_1e-16_ohm_m2": 17.2, "resistivity_times_mean_free_path_along_worst_axis_1e-16_ohm_m2": 17.5}, "ground_state": {"method": "r²SCAN", "program": "dft", "energy_above_hull_meV_per_atom": 86, "magnetic_order": "none"}, "notes_on_the_results": {"notes": ["The plasma frequency is 4.65 eV in the ab plane and 4.67 along c, with a root mean square of 4.66. On their own k-mesh, these sums have 0.32 states per eV and atom at the Fermi level.", "The resistivity times λ is 17.5 × 10⁻¹⁶ Ω m² in the ab plane and 17.2 along c, with a harmonic mean of 17.4."]}, "run_times": {"this_property": ["r²SCAN single point with band energies (9 atoms, 336 k-points, bands at 62 k-points): 22 s on 4 vCPUs (AMD EPYC).", "r²SCAN single point with band energies, 6 runs (9 atoms, 336 k-points): from 10 s (bands at 165 k-points) to 19 s (bands at 976 k-points) on 16 vCPUs (AMD EPYC), summing to 90 s.", "BoltzTraP2, band interpolation and Boltzmann transport, 4 runs (9 atoms): from 10 s (7 bands, 62 irreducible k-points) to 17 s (7 bands, 976 irreducible k-points) on 4 vCPUs (AMD EPYC), summing to 50 s.", "Together these used 29 vCPU-minutes."]}}